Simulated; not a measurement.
{"formula": "Sc2Co2Ge2C", "space_group": "C2/m", "property": "magnetic ground state among collinear orders", "method": {"name": "r²SCAN", "program": "dft", "known_error": "On metals of V to Ni other than oxides and halides in our tests, it told rightly whether a magnet has a net moment or is an antiferromagnet in 82 of 96, made strong magnets' net moments 14% too large on average, and gave moments to 13 of 22 that have no magnetic order. Its competing phases and elements may have used any of our builds. Put on one zero, their energies agreed within 0.13 meV per atom in nine of ten, but about one magnetic run in fifty ended in another state."}, "notes": ["The moments are spins alone, and a site's is that within a sphere whose radius is about 0.4 of its atom's shortest bond.", "r²SCAN puts the magnetic metals Cr, Fe and Co too low in energy beside many of their compounds, so one that has been made can seem unstable, most of all where that element is among its competing phases.", "Plain r²SCAN's moments in the antiferromagnetic metals that we tested were about right where the measured ones are large, but 1 to 2 μB too high where those are about 2 μB or less. Plain r²SCAN also gives moments, small or large, to many metals that have no magnetic order."], "caution": "Some of these results are doubtful; see the notes after them.", "structure": {"cell": {"a": 10.295, "b": 3.725, "c": 6.501, "beta": 126.97}, "sites": [["Sc", "4i", 0.4409, 0, 0.7145], ["Co", "4i", 0.1952, 0, 0.0834], ["Ge", "4i", 0.1546, 0, 0.6846], ["C", "2a", 0, 0, 0]], "relaxed_in": "r²SCAN", "starting_structure": "a calculated one from the Alexandria database"}, "values": {"magnetic_order": "antiferromagnetic", "kind_of_order_is_decided_in_this_method": true, "net_moment_μB_per_formula_unit": 0.0, "site_moments_μB": {"Co": [0.49, -0.49]}, "list_of_orders": [{"order": "the ground state's order (spins opposed in none of the Co–Co pairs at 2.71 Å, all at 3.46 Å, all at 5.18 Å and none at 5.29 Å)", "energy_meV_per_magnetic_atom": -4.2}, {"order": "spins opposed in half of the Co–Co pairs at 2.71 Å, all at 3.46 Å, half at 5.18 Å and none at 5.29 Å", "energy_meV_per_magnetic_atom": -3.4}, {"order": "spins opposed in half of the Co–Co pairs at 2.71 Å, all at 3.46 Å, half at 5.18 Å and all at 5.29 Å", "energy_meV_per_magnetic_atom": -2.2}, {"order": "spins opposed in none of the Co–Co pairs at 2.71 Å, all at 3.46 Å, none at 5.18 Å and all at 5.29 Å (0.4 μB on Co)", "energy_meV_per_magnetic_atom": -1.5}, {"order": "no moments", "energy_meV_per_magnetic_atom": 0}]}, "ground_state": {"method": "r²SCAN", "program": "dft", "energy_above_hull_meV_per_atom": 28}, "notes_on_the_results": {"notes": ["By their coarse meshes of k-points, the list's energies can be several meV off.", "Spins are parallel out to 2.72 Å, and opposed in all of the Co–Co pairs at 3.48 Å and in none at 3.72 Å. DFT often gives a metal weak moments that the real one lacks, so this one's may not be real.", "This is the lowest state found from 14 collinear starts. The list's distances and energies, per Co, are from rougher runs with fewer k-points, on the structure relaxed from parallel spins. With the two compared states relaxed and with the full k-points, this state lies 4.1 meV per Co below the state without moments."]}}